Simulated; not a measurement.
{"series": "Ga on Zn's site in different crystals, at a charge of +1, as a scatterer of heat", "what_changes": "the host, in order of its own conductivity", "about": "These values are gathered from the members' own records, and the series may have further members that aren't given here. A pair of members is compared in the methods that have both. The methods disagree on it if two put it in opposite orders, each by more than any stated margin, and it's otherwise too close to tell if one is within that margin. Signs are counted likewise. A percentage is null where the mean size is within the margin. Agreement between methods doesn't show that they're right.", "quantities": [{"quantity": "the thermal resistivity that 1e20 defects per cm³ add at 300 K, in m K/kW", "methods_and_checks": ["Each value is from VASP's force constants in that method, our T-matrix for one defect, and phono3py's Boltzmann equation, with our own sum over the three lowest branches. HSE06 and PBEsol take part of their force constants from r²SCAN, so the three aren't independent. Scattering by free carriers is left out, and for dopants that give them the measured added resistivity is typically four times r²SCAN's. For other impurities r²SCAN's is typically off by a factor of 1.6, either way. Both missed our pass mark of 1.5. Defects nearly always lower the conductivity, so the tally of signs says little here."], "members": [{"member": "ZnTe", "r²SCAN": 3.05, "HSE06": 3.46, "PBEsol": 2.49}, {"member": "ZnSe", "r²SCAN": 3.47, "HSE06": 4.13, "PBEsol": 2.67}, {"member": "ZnO", "r²SCAN": 2.07, "HSE06": 1.66, "PBEsol": 2.09}], "agreement": {"all methods": {"on_each_member's_sign": {"agree": 3, "disagree": 0}, "on_each_pair's_order": {"agree": 3, "disagree": 0}}, "HSE06 against r²SCAN": {"on_each_member's_sign": {"agree": 3, "disagree": 0}, "on_each_pair's_order": {"agree": 3, "disagree": 0}, "mean_difference": 0.22, "mean_absolute_difference_as_percent_of_the_mean_size": 17.2, "mean_absolute_difference_in_changes_between_members_as_percent_of_their_mean_size": 76.4}, "PBEsol against r²SCAN": {"on_each_member's_sign": {"agree": 3, "disagree": 0}, "on_each_pair's_order": {"agree": 3, "disagree": 0}, "mean_difference": -0.447, "mean_absolute_difference_as_percent_of_the_mean_size": 16.1, "mean_absolute_difference_in_changes_between_members_as_percent_of_their_mean_size": 58.6}}}, {"quantity": "the fall in the conductivity, as a mean over directions, at 300 K with 1e20 defects per cm³, in per cent", "methods_and_checks": ["Each value is from VASP's force constants in that method, our T-matrix for one defect, and phono3py's Boltzmann equation, with our own sum over the three lowest branches. HSE06 and PBEsol take part of their force constants from r²SCAN, so the three aren't independent. Scattering by free carriers is left out, and for dopants that give them the measured added resistivity is typically four times r²SCAN's. For other impurities r²SCAN's is typically off by a factor of 1.6, either way. Both missed our pass mark of 1.5. Defects nearly always lower the conductivity, so the tally of signs says little here."], "members": [{"member": "ZnTe", "r²SCAN": 5.3, "HSE06": 5.7, "PBEsol": 5.1}, {"member": "ZnSe", "r²SCAN": 6.1, "HSE06": 6.9, "PBEsol": 4.7}, {"member": "ZnO", "r²SCAN": 8.6, "HSE06": 7.9, "PBEsol": 8.4}], "agreement": {"margin": 1.0, "all methods": {"on_each_member's_sign": {"agree": 3, "disagree": 0}, "on_each_pair's_order": {"agree": 1, "disagree": 0, "too_close_to_tell": 2}}, "HSE06 against r²SCAN": {"on_each_member's_sign": {"agree": 3, "disagree": 0}, "on_each_pair's_order": {"agree": 1, "disagree": 0, "too_close_to_tell": 2}, "mean_difference": 0.167, "mean_absolute_difference_as_percent_of_the_mean_size": 9.5, "mean_absolute_difference_in_changes_between_members_as_percent_of_their_mean_size": 45.5}, "PBEsol against r²SCAN": {"on_each_member's_sign": {"agree": 3, "disagree": 0}, "on_each_pair's_order": {"agree": 2, "disagree": 0, "too_close_to_tell": 1}, "mean_difference": -0.6, "mean_absolute_difference_as_percent_of_the_mean_size": 9.0, "mean_absolute_difference_in_changes_between_members_as_percent_of_their_mean_size": 36.4}}}, {"quantity": "the guest's mean stiffness against being moved alone, as a change in per cent from that of the atom that it replaces", "methods_and_checks": ["Each value is from VASP's force constants in that method, our T-matrix for one defect, and phono3py's Boltzmann equation, with our own sum over the three lowest branches. HSE06 and PBEsol take part of their force constants from r²SCAN, so the three aren't independent. Scattering by free carriers is left out, and for dopants that give them the measured added resistivity is typically four times r²SCAN's. For other impurities r²SCAN's is typically off by a factor of 1.6, either way. Both missed our pass mark of 1.5."], "members": [{"member": "ZnTe", "r²SCAN": 45.0, "HSE06": 49.0, "PBEsol": 37.0}, {"member": "ZnSe", "r²SCAN": 52.0, "HSE06": 55.0, "PBEsol": 43.0}, {"member": "ZnO", "r²SCAN": 90.0, "HSE06": 89.0, "PBEsol": 84.0}], "agreement": {"margin": 2.0, "all methods": {"on_each_member's_sign": {"agree": 3, "disagree": 0}, "on_each_pair's_order": {"agree": 3, "disagree": 0}}, "HSE06 against r²SCAN": {"on_each_member's_sign": {"agree": 3, "disagree": 0}, "on_each_pair's_order": {"agree": 3, "disagree": 0}, "mean_difference": 2.0, "mean_absolute_difference_as_percent_of_the_mean_size": 4.3, "mean_absolute_difference_in_changes_between_members_as_percent_of_their_mean_size": 11.1}, "PBEsol against r²SCAN": {"on_each_member's_sign": {"agree": 3, "disagree": 0}, "on_each_pair's_order": {"agree": 3, "disagree": 0}, "mean_difference": -7.67, "mean_absolute_difference_as_percent_of_the_mean_size": 12.3, "mean_absolute_difference_in_changes_between_members_as_percent_of_their_mean_size": 6.7}}}]}